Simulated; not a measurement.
{"formula": "BaPd5Ga2", "space_group": "Immm", "property": "electric field gradients and quadrupole couplings", "method": {"name": "r²SCAN", "program": "our DFT code", "known_error": "In our tests on 74 crystals, 83 quadrupole couplings of various elements lay typically 10% from the measured ones, and within 25% four times in five, though small ones can be far off."}, "notes": ["The gradients are for atoms at rest. Vzz is the tensor's principal value of largest size. A coupling is the size of eQVzz/h, for the isotope's tabulated quadrupole moment Q (Stone, IAEA, INDC(NDS)-0833, 2021). A site's number counts its element's sites in the structure's order."], "caution": "Some of these results are doubtful; see the notes after them.", "values": {"sites": {"Ba": {"Vzz_1e21_V_per_m2": 7.01, "asymmetry": 0.09, "isotope": "137Ba", "quadrupole_coupling_size_MHz": 40.0, "highest_NQR_line_MHz": 20.0}, "Pd1": {"Vzz_1e21_V_per_m2": -6.16, "asymmetry": 0.44, "isotope": "105Pd", "quadrupole_coupling_size_MHz": 98.4, "highest_NQR_line_MHz": 28.5}, "Pd2": {"Vzz_1e21_V_per_m2": 7.06, "asymmetry": 0.75, "isotope": "105Pd", "quadrupole_coupling_size_MHz": 113, "highest_NQR_line_MHz": 31.0}, "Ga": {"Vzz_1e21_V_per_m2": -4.42, "asymmetry": 0.84, "Vzz_axis": "along b", "isotope": "69Ga", "quadrupole_coupling_size_MHz": 18.3, "highest_NQR_line_MHz": 10.1}}}, "structure": {"cell": {"a": 4.039, "b": 7.116, "c": 10.317}, "sites": [["Ba", "2a", 0, 0, 0], ["Pd", "2d", 0.5, 0, 0.5], ["Pd", "8l", 0, 0.1927, 0.3498], ["Ga", "4j", 0.5, 0, 0.2664]], "relaxed_in": "r²SCAN", "starting_structure": "a calculated one from the Alexandria database"}, "ground_state": {"method": "r²SCAN", "program": "our DFT code", "energy_above_hull_meV_per_atom": 27, "magnetic_order": "none"}, "notes_on_the_results": {"notes": ["By Löwdin's projections, Ga's p orbital along the axis of Vzz holds 0.78 electrons, and the two across it 0.66 each on average. These counts move charge from anions to cations, so they compare only between sites with like neighbours, and to about 0.03 electron. In our tests an imbalance of under 0.2 electron followed the gradient poorly.", "The gradient at Pd1 and Pd2 is what is left of large parts that cancel. In our repeats of gradients over 0.3 × 10²¹ V/m² that passed our other checks, our DFT code's and VASP's sizes differed by over a quarter at 3 of 36 sites of Pd and 12 of 55 of Pt.", "At Ba, Pd1 and Pd2, a coarser mesh of k-points may change the gradient by up to a quarter, or by 0.04 × 10²¹ V/m² where it is small.", "Where the asymmetry is near 1, Vzz's sign and axis say little."]}, "run_times": {"this_property": ["Our DFT code, r²SCAN single point with electric field gradients, 2 runs (8 atoms): 16 s (1,536 k-points) and 26 s (2,560 k-points) on 16 vCPUs (AMD EPYC).", "Our DFT code, r²SCAN single point (8 atoms, 576 k-points): 31 s on 4 vCPUs (AMD EPYC).", "Together these used 13 vCPU-minutes."]}}